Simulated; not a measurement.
{"formula": "Bi2ZnFeO6", "space_group": "R3", "property": "electric field gradients and quadrupole couplings", "method": {"name": "r²SCAN+U (U = 2.5 eV on Fe)", "program": "dft", "known_error": "In our tests on 74 crystals, none a known magnet or with a U, 83 quadrupole couplings lay typically 10% from the measured ones, but small ones can be far off, and in four salts with nearly degenerate d orbitals Fe's Mössbauer splittings were mostly 1.6 to 3 times too large."}, "notes": ["The gradients are for atoms at rest. Vzz is the tensor's principal value of largest size. A coupling is the size of eQVzz/h, for the isotope's tabulated quadrupole moment Q (Stone, IAEA, INDC(NDS)-0833, 2021, and for Bi arXiv:2503.19488). A site's number counts its element's sites in the structure's order. The gradients are calculated with harder PAW data than usual, which can change the gradients at elements other than Bi by about a tenth.", "Spin–orbit coupling is left out, which can move the gradients at and beside Bi. In our tests it moved some heavy elements' by next to nothing, and Bi's in Bi₂Se₃ by over half.", "The remaining notes are on the crystal's structure and ground state.", "In our tests on oxides, the gap in r²SCAN with a U missed measured ones by 0.5 eV on average, and was about as often too wide as too narrow.", "r²SCAN+U can choose the wrong magnetic order, or give one to a crystal that really has none."], "caution": "Some of these results are doubtful; see the notes after them.", "values": {"sites": {"Bi1": {"Vzz_1e21_V_per_m2": -10.8, "asymmetry": 0.23, "Vzz_axis": "at 40° to its shortest bond (to O)", "isotope": "209Bi", "quadrupole_coupling_size_MHz": 110, "highest_NQR_line_MHz": 18.3}, "Bi2": {"Vzz_1e21_V_per_m2": -14.6, "asymmetry": 0.19, "Vzz_axis": "along c", "isotope": "209Bi", "quadrupole_coupling_size_MHz": 149, "highest_NQR_line_MHz": 24.8}, "Zn": {"Vzz_1e21_V_per_m2": 2.54, "asymmetry": 0.09, "isotope": "67Zn", "quadrupole_coupling_size_MHz": 7.49, "highest_NQR_line_MHz": 2.24}, "Fe": {"Vzz_1e21_V_per_m2": 3.22, "asymmetry": 0.18}, "O1": {"Vzz_1e21_V_per_m2": 4.68, "asymmetry": 0.71, "isotope": "17O", "quadrupole_coupling_size_MHz": 2.9, "highest_NQR_line_MHz": 0.804}, "O2": {"Vzz_1e21_V_per_m2": 3.54, "asymmetry": 0.91, "isotope": "17O", "quadrupole_coupling_size_MHz": 2.19, "highest_NQR_line_MHz": 0.588}}}, "structure": {"cell": {"a": 5.564, "c": 14.193}, "sites": [["Bi", "3a", 0, 0, 0], ["Bi", "3a", 0, 0, 0.4926], ["Zn", "3a", 0, 0, 0.2193], ["Fe", "3a", 0, 0, 0.7141], ["O", "9b", 0.0723, 0.7097, 0.2794], ["O", "9b", 0.0902, 0.3484, 0.7766]], "relaxed_in": "r²SCAN+U (U = 2.5 eV on Fe)", "starting_structure": "a calculated one from the Alexandria database"}, "ground_state": {"method": "r²SCAN+U", "program": "dft", "energy_above_hull_meV_per_atom": 88, "magnetic_order": "antiferromagnetic", "kind_of_order_is_decided_in_this_method": false}, "notes_on_the_results": {"notes": ["By Löwdin's projections, Bi1's p orbital along the axis of Vzz holds 0.59 electrons, and the two across it 0.56 each on average; Bi2's p orbital along the axis of Vzz holds 0.58 electrons, and the two across it 0.54 each on average. These counts move charge from anions to cations, so they compare only between sites with like neighbours, and to about 0.03 electron. In our tests an imbalance of under 0.2 electron followed the gradient poorly.", "The gradients are those of the magnetic state, whose order, uneven filling of the orbitals or slight distortion can give a site a gradient or an asymmetry that the structure's symmetry forbids. Where it makes a site's atoms differ, the largest is given. Vzz runs from +4.05 to +4.68 at O1 and from −3.30 to +3.54 at O2. An NQR line leaves out the hyperfine field of that order, which would split it.", "Where the asymmetry is near 1, Vzz's sign and axis say little.", "The remaining notes are on the crystal's structure and ground state.", "The magnetic order is undecided, since the states that were compared may fill their orbitals differently.", "In its magnetic order, a distortion strains the crystal by up to 0.5% and shifts atoms by up to 0.02 Å, which is averaged out in the structure that is given.", "The electrons with a U may settle in several states, and this is the lowest that a search found in this cell."]}, "run_times": {"this_property": ["r²SCAN+U single point with electric field gradients (20 atoms, 200 k-points, spin-polarised, 800 eV cutoff): 3.8 min on 16 vCPUs (AMD EPYC).", "r²SCAN+U single point (20 atoms, 200 k-points, spin-polarised): 2.4 min on 16 vCPUs (AMD EPYC).", "Together these used 99 vCPU-minutes."]}}